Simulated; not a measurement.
{"formula": "BaRh2Ge4S6", "space_group": "Pbca", "property": "point defect", "of": {"defect": "Ba vacancy"}, "method": {"name": "DD-RSH-CAM supercell at one k-point, with the atoms held where r²SCAN left them after a search in PBEsol, and corrected for its size", "program": "VASP 6.6.1, with our DFT code for the band gap and the permittivities, and pydefect 0.10.1 for the correction"}, "notes": ["Charges from +2 to −2 were calculated, in a supercell of 104 atoms whose images lie 8.4 Å apart. There, at one mean-value k-point, away from Γ, VASP relaxed 14 defect structures with PBEsol, and then, with r²SCAN, the best at each charge that the defect held. A relaxation stops, often at its first step in the second functional, once it is predicted to gain under 4 meV more in the first or 8 meV in the second, and that gain is counted. One that runs out of steps may have up to 50 meV left. The size correction (after Kumagai and Oba) uses a static permittivity of 16.2 to 18.6 by axis.", "The remaining notes are on the crystal's structure and ground state.", "The gap in r²SCAN is typically 20 to 30% too narrow, by our tests."], "caution": "Some of these results are doubtful; see the notes after them.", "values": {"stable_charges": null, "transition_levels": null}, "structure": {"cell": {"a": 5.93, "b": 29.333, "c": 5.989}, "sites": [["Ba", "4a", 0, 0, 0], ["Rh", "8c", 0.0126, 0.2005, 0.4953], ["Ge", "8c", 0.0815, 0.6234, 0.9187], ["Ge", "8c", 0.1101, 0.6841, 0.3799], ["S", "8c", 0.0041, 0.5516, 0.0044], ["S", "8c", 0.0119, 0.1135, 0.9625], ["S", "8c", 0.1258, 0.2233, 0.8813]], "relaxed_in": "r²SCAN", "starting_structure": "a measured one from the Crystallography Open Database"}, "ground_state": {"method": "r²SCAN", "program": "our DFT code", "energy_above_hull_meV_per_atom": 13, "magnetic_order": "none"}, "notes_on_the_results": {"notes": ["VASP then ran DD-RSH-CAM on two of the defect's structures and on the perfect cell, with the atoms held. Those are the states that were stable in r²SCAN or might become so, and the hybrid hasn't tested any other charge. The valence-band top is the perfect cell's highest level, moved by r²SCAN's step from its k-point to the true top, and the gap of 2.1 eV is DD-RSH-CAM's by our DFT code. DD-RSH-CAM's share of exact exchange falls from 100% at short range to 10% at long range, which is the inverse of the crystal's electronic permittivity, and is half way between at 0.4 Å. Where a band edge is made of d levels whose shell isn't full, DD-RSH-CAM's gap can be far too wide: by 1 to 3 eV in the monoxides from MnO to NiO (Liu et al., 2020, J. Phys.: Condens. Matter 32, 015502). In our tests it is 0.7 eV too wide in TiO₂, whose shell is empty, and in LiCoO₂, whose cobalt has no moment, it is 6.5 eV where HSE06 gives 4.2.", "Its levels in DD-RSH-CAM aren't settled, since not every run finished soundly.", "Counting from the valence-band top, the study from r²SCAN's energies, in HSE06's gap of 2.1 eV, has (0/−1) not settled; (−1/−2) not settled. Not all of that study's levels are settled.", "These further numbers aren't settled. DD-RSH-CAM has only a state at a charge of −2, and so no level."], "on_the_method": {"known_error": "This sort of defect wasn't checked systematically, but donors' levels deeper than 0.1 eV were 0.4 eV from measured ones on average, and anion vacancies' 0.2 eV."}}, "run_times": {"this_property": ["Our DFT code, r²SCAN DFPT permittivity and Born charges with their ground state (52 atoms, 25 k-points, further k-points of its own for the field's response): 4.6 min on 16 vCPUs (AMD EPYC).", "Our DFT code, RPA@r²SCAN dielectric matrix at one q-point with its ground state (52 atoms, 2 k-points, 4,346 empty bands, 100 eV screening cutoff): 14 min on 16 vCPUs (AMD EPYC).", "Our DFT code, DD-RSH-CAM single point (52 atoms, 9 k-points): 8.9 min on 32 vCPUs (AMD EPYC).", "Our DFT code, DD-RSH-CAM's screened stand-in single point with band energies (52 atoms, 9 k-points, bands at 2 k-points): 8.4 min on 32 vCPUs (AMD EPYC).", "Our DFT code, r²SCAN single point (52 atoms, 18 k-points): 15 s on 16 vCPUs (AMD EPYC).", "Our DFT code, HSE06 single point with band energies (52 atoms, 9 k-points, bands at 2 k-points): 5.7 min on 32 vCPUs (AMD EPYC).", "Our DFT code, r²SCAN single point with band energies (52 atoms, 25 k-points, bands at 4 k-points): 20 s on 16 vCPUs (AMD EPYC).", "Our DFT code, r²SCAN DFPT Γ-point phonons, permittivity and Born charges with their ground state (52 atoms, 25 k-points, further k-points of its own for the field's response): 12 min on 16 vCPUs (AMD EPYC).", "pydefect, finite-size charge corrections, 14 runs: 2 to 4 s each on 4 vCPUs, summing to 46 s.", "Its runs, timed or not, include those on the perfect crystal, and the semilocal search for the defect's structures."]}}